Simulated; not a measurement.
{"material": "amorphous Dy₀.₇Ta₀.₃O₁.₃₁N₀.₃₃ on 4H-SiC", "family": "amorphous insulators on GaN and silicon carbide", "design": {"channel": "4H-SiC", "host": "Dy", "guest": "Ta", "share": 0.3, "nitrogen": 0.2}, "what": "one cell of amorphous Dy₀.₇Ta₀.₃O₁.₃₁N₀.₃₃", "formula": "Dy26Ta11N11O50", "method": "Quenched from the melt with the learned potential PET-MAD, which also gave the vibrations, and relaxed with its cell in r²SCAN (our DFT code). The gap with vibrations is from one snapshot, so its difference from the gap at rest is noisy. A gap is at Γ. It passes over one filled level for every 20 anions, and up to as many empty ones that are spread over fewer than ten atoms. The optical permittivity is from r²SCAN in VASP.", "check_against_measurements": {"summary": "Barriers for holes were compared with 18 photoemission values from three groups, mostly of simple oxides on GaN. A change of insulator within one group's values was 0.63 eV off, against 1.03 eV for predicting no change, but among the metal oxides alone it was hardly better than predicting no change. Barriers for electrons failed the same check (1.6 eV off, no better than no change), and oxynitrides, the interface's own dipole and the other properties are unchecked.", "properties": {"barrier for holes": {"bar": "missed, with an error in a change of 0.63 eV, where 0.5 was allowed and predicting no change gives 1.03", "least_change_taken_as_resolved": "0.65 eV"}}, "failed": {"barrier for electrons": "an error in a change of 1.63 eV, against a bar of 0.50 and 1.60 for predicting no change"}}, "known_limit": "Against 12 measured cases on GaN and SiC, ten of this method's conduction edges were within about 0.8 eV, as often high as low. MgO's was about 3 eV too low, and that of an oxide of Al and Ti 1.5 eV too high. So a change in the barrier for electrons between insulators was no better than predicting none. Where our DFT code holds a lanthanide's 4f shell in the core, it uses pslibrary's PAW files with an added f projector. That projector was set by agreement with VASP, so a repeat in VASP isn't wholly independent.", "caveats": ["The learned potential treated Dy as Y. DFT has Dy with its 4f shell in the core, so the edges leave out any 4f levels.", "By our own rule, a cell is partly crystallised if its cations' strongest Bragg peak is over half a perfect crystal's. Glassy ones have 0.15 to 0.4 of it, and some lie between.", "The hybrid's gaps of these glasses can miss those of real films by about 2 eV either way. Silica's is 9.9 eV against a measured 8.9 (Afanas'ev and Stesmans, 2000), and MgO's barriers on GaN are 2.3 eV for holes and 0.1 for electrons, against a measured 1.2 and 2.8 (Supardan and colleagues, 2019)."], "quench_ps": 14.4, "partly_crystallised": false, "density_g_cm3": 8.405, "optical_permittivity_zz": 4.254, "gap_ev": {"r2scan": 3.565, "hse06": 4.443, "dielectric_dependent_pbe0": 5.074, "dielectric_dependent_pbe0_with_vibrations": 4.678}, "cations": {"Dy": {"anions_around": 6.423, "median_bond_angstrom": 2.305}, "Ta": {"anions_around": 5.455, "median_bond_angstrom": 1.973}}, "largest_force_left_ev_angstrom": 0.038, "structure_from_learned_potential": {"lattice_angstrom": [[11.263, 0.0, 0.0], [0.0, 11.263, 0.0], [0.0, 0.0, 11.263]], "sites_fractional": [["O", 0.1121, 0.1576, 0.9832], ["O", 0.1852, 0.9169, 0.0963], ["O", 0.7138, 0.2925, 0.3192], ["N", 0.5795, 0.9481, 0.7781], ["Dy", 0.7521, 0.6631, 0.5289], ["Ta", 0.768, 0.5645, 0.799], ["O", 0.0648, 0.841, 0.609], ["Dy", 0.2284, 0.578, 0.9214], ["Dy", 0.9999, 0.574, 0.34], ["O", 0.9078, 0.6519, 0.1872], ["O", 0.4736, 0.1816, 0.3321], ["Dy", 0.2378, 0.3403, 0.233], ["O", 0.5137, 0.0864, 0.5528], ["O", 0.8388, 0.6424, 0.9288], ["O", 0.1956, 0.3646, 0.6793], ["Dy", 0.8158, 0.2506, 0.6999], ["Ta", 0.8541, 0.3431, 0.4312], ["O", 0.6206, 0.5174, 0.8805], ["Dy", 0.0938, 0.1528, 0.3863], ["Ta", 0.7361, 0.9029, 0.7242], ["N", 0.3618, 0.5047, 0.3379], ["O", 0.3792, 0.4283, 0.8435], ["Dy", 0.966, 0.3173, 0.97], ["N", 0.247, 0.2803, 0.4224], ["Ta", 0.4597, 0.7649, 0.0908], ["Dy", 0.6329, 0.1221, 0.8977], ["Ta", 0.4377, 0.0441, 0.7167], ["O", 0.0158, 0.0742, 0.5367], ["Dy", 0.9396, 0.9067, 0.4521], ["O", 0.5929, 0.6089, 0.4092], ["O", 0.8977, 0.6239, 0.6915], ["O", 0.9099, 0.7189, 0.434], ["O", 0.3989, 0.766, 0.9164], ["Dy", 0.0128, 0.7583, 0.7988], ["Dy", 0.2623, 0.9077, 0.2972], ["Dy", 0.7572, 0.5903, 0.0973], ["Ta", 0.1036, 0.0697, 0.1274], ["N", 0.3393, 0.9096, 0.7111], ["Dy", 0.0301, 0.7867, 0.1259], ["N", 0.9385, 0.9604, 0.0767], ["O", 0.7743, 0.8952, 0.5636], ["Ta", 0.8419, 0.0649, 0.1673], ["Dy", 0.4326, 0.1389, 0.1267], ["Dy", 0.9464, 0.0429, 0.8846], ["Dy", 0.6543, 0.1043, 0.3997], ["O", 0.1178, 0.4192, 0.907], ["O", 0.7826, 0.0686, 0.7696], ["O", 0.6166, 0.7305, 0.0854], ["O", 0.5764, 0.2607, 0.0256], ["O", 0.8079, 0.1641, 0.0077], ["O", 0.8579, 0.4196, 0.8207], ["N", 0.3647, 0.6049, 0.0771], ["O", 0.3135, 0.16, 0.6541], ["O", 0.7724, 0.2079, 0.5125], ["O", 0.8095, 0.4994, 0.4059], ["Dy", 0.533, 0.4084, 0.712], ["Dy", 0.1616, 0.0077, 0.6418], ["O", 0.861, 0.8698, 0.8307], ["O", 0.8073, 0.999, 0.3237], ["Ta", 0.3716, 0.1777, 0.4759], ["O", 0.3921, 0.6212, 0.5874], ["N", 0.2387, 0.1278, 0.2119], ["O", 0.9782, 0.2177, 0.8015], ["O", 0.1504, 0.5072, 0.1958], ["Ta", 0.4547, 0.7076, 0.4435], ["O", 0.6274, 0.2561, 0.7665], ["O", 0.1091, 0.9507, 0.8254], ["O", 0.1074, 0.7189, 0.9657], ["O", 0.0719, 0.9608, 0.3051], ["O", 0.6636, 0.1192, 0.1821], ["O", 0.6855, 0.5058, 0.6459], ["O", 0.1572, 0.6277, 0.7467], ["O", 0.9978, 0.345, 0.3532], ["N", 0.9715, 0.1666, 0.2029], ["O", 0.6852, 0.7297, 0.7318], ["O", 0.1555, 0.7249, 0.2759], ["Dy", 0.2814, 0.4402, 0.5269], ["Dy", 0.0378, 0.4646, 0.7036], ["O", 0.5492, 0.8013, 0.5356], ["N", 0.4123, 0.7507, 0.2618], ["O", 0.2671, 0.0435, 0.4529], ["N", 0.6115, 0.4447, 0.1698], ["Dy", 0.1929, 0.7084, 0.5733], ["O", 0.35, 0.3126, 0.0831], ["Dy", 0.2844, 0.9282, 0.9217], ["Dy", 0.5529, 0.4299, 0.3618], ["Ta", 0.2875, 0.6139, 0.2316], ["Dy", 0.4808, 0.4412, 0.0155], ["N", 0.4021, 0.1024, 0.8791], ["O", 0.1179, 0.5483, 0.5043], ["O", 0.3104, 0.8041, 0.4588], ["O", 0.8306, 0.3975, 0.0898], ["Dy", 0.2525, 0.2753, 0.8379], ["O", 0.4266, 0.9363, 0.0939], ["O", 0.9187, 0.3701, 0.582], ["Ta", 0.7, 0.3044, 0.1416], ["Dy", 0.4848, 0.7662, 0.7353], ["O", 0.4621, 0.3438, 0.5339]]}, "structure_after_r2scan": {"lattice_angstrom": [[11.026, -0.173, 0.2], [-0.173, 11.232, -0.358], [0.2, -0.358, 11.455]], "sites_fractional": [["O", 0.0596, 0.1711, 0.0299], ["O", 0.1651, 0.9422, 0.1034], ["O", 0.7109, 0.2984, 0.294], ["N", 0.5685, 0.9543, 0.7613], ["Dy", 0.763, 0.6496, 0.5409], ["Ta", 0.7858, 0.5229, 0.793], ["O", 0.0461, 0.8503, 0.6244], ["Dy", 0.2328, 0.5923, 0.911], ["Dy", 0.9993, 0.5683, 0.3258], ["O", 0.9051, 0.6507, 0.1867], ["O", 0.4574, 0.1175, 0.3496], ["Dy", 0.2258, 0.3483, 0.2535], ["O", 0.506, 0.1375, 0.5905], ["O", 0.8711, 0.6205, 0.9108], ["O", 0.221, 0.4026, 0.6761], ["Dy", 0.864, 0.207, 0.6665], ["Ta", 0.8599, 0.3143, 0.3932], ["O", 0.6616, 0.4931, 0.9062], ["Dy", 0.0839, 0.1639, 0.4211], ["Ta", 0.7289, 0.8866, 0.736], ["N", 0.375, 0.531, 0.3331], ["O", 0.4194, 0.397, 0.8311], ["Dy", 0.9751, 0.3249, 0.9488], ["N", 0.2509, 0.2935, 0.4399], ["Ta", 0.4654, 0.7703, 0.0776], ["Dy", 0.6408, 0.1329, 0.8796], ["Ta", 0.4162, 0.0427, 0.7236], ["O", 0.9859, 0.0739, 0.5605], ["Dy", 0.9352, 0.8968, 0.4635], ["O", 0.6017, 0.6385, 0.4213], ["O", 0.8977, 0.6144, 0.683], ["O", 0.9219, 0.707, 0.4409], ["O", 0.3881, 0.7619, 0.9102], ["Dy", 0.0003, 0.7523, 0.8119], ["Dy", 0.2578, 0.9247, 0.2952], ["Dy", 0.761, 0.5908, 0.0748], ["Ta", 0.0731, 0.0805, 0.1616], ["N", 0.3135, 0.9042, 0.7128], ["Dy", 0.0253, 0.7927, 0.1329], ["N", 0.9111, 0.9605, 0.1035], ["O", 0.773, 0.8667, 0.5778], ["Ta", 0.8067, 0.0379, 0.2158], ["Dy", 0.4432, 0.1381, 0.1461], ["Dy", 0.9278, 0.0383, 0.9168], ["Dy", 0.6204, 0.0579, 0.4438], ["O", 0.1465, 0.4181, 0.9236], ["O", 0.7995, 0.0528, 0.7697], ["O", 0.6257, 0.7411, 0.0614], ["O", 0.5753, 0.2484, 0.028], ["O", 0.8038, 0.1931, 0.9866], ["O", 0.8949, 0.394, 0.781], ["N", 0.375, 0.6066, 0.0684], ["O", 0.2924, 0.1601, 0.658], ["O", 0.7641, 0.2002, 0.4908], ["O", 0.81, 0.4767, 0.415], ["Dy", 0.5498, 0.3539, 0.6821], ["Dy", 0.1243, 0.0263, 0.6816], ["O", 0.8368, 0.8587, 0.8571], ["O", 0.7717, 0.9529, 0.349], ["Ta", 0.3573, 0.1803, 0.4858], ["O", 0.3982, 0.6644, 0.5731], ["N", 0.2122, 0.1428, 0.2352], ["O", 0.0304, 0.1837, 0.7927], ["O", 0.1595, 0.5145, 0.1926], ["Ta", 0.4597, 0.7424, 0.418], ["O", 0.6793, 0.252, 0.7531], ["O", 0.0876, 0.943, 0.8509], ["O", 0.1156, 0.7318, 0.9686], ["O", 0.0573, 0.9616, 0.3162], ["O", 0.6578, 0.1041, 0.1709], ["O", 0.6871, 0.4926, 0.6546], ["O", 0.156, 0.6383, 0.7417], ["O", 0.0142, 0.3643, 0.3224], ["N", 0.9229, 0.157, 0.2729], ["O", 0.6604, 0.724, 0.7273], ["O", 0.1647, 0.7405, 0.2547], ["Dy", 0.3164, 0.4741, 0.5213], ["Dy", 0.0485, 0.4744, 0.6451], ["O", 0.5366, 0.8794, 0.4753], ["N", 0.4269, 0.7683, 0.248], ["O", 0.2414, 0.0505, 0.4647], ["N", 0.6276, 0.45, 0.154], ["Dy", 0.1942, 0.7376, 0.5799], ["O", 0.3722, 0.3143, 0.1307], ["Dy", 0.2663, 0.923, 0.9319], ["Dy", 0.5794, 0.4554, 0.3488], ["Ta", 0.2953, 0.6211, 0.2234], ["Dy", 0.4832, 0.4271, 0.016], ["N", 0.3793, 0.1055, 0.8767], ["O", 0.1343, 0.5609, 0.4943], ["O", 0.2986, 0.81, 0.439], ["O", 0.8527, 0.4052, 0.0848], ["Dy", 0.2523, 0.287, 0.8158], ["O", 0.4139, 0.9393, 0.0854], ["O", 0.9637, 0.3186, 0.5342], ["Ta", 0.7161, 0.3043, 0.1242], ["Dy", 0.4659, 0.7674, 0.7327], ["O", 0.4803, 0.3565, 0.5022]]}, "run_times": ["r²SCAN and HSE06 on the channel's crystal in our DFT code (8 atoms): 8 s on 16 vCPUs (Intel Xeon).", "melt, quench and vibrations of the glass with PET-MAD, 6 runs (98 atoms): 1,190 to 1,310 s each on 4 vCPUs (Intel Xeon).", "r²SCAN relaxation of the glass in our DFT code, 6 runs (98 atoms): 149 to 1,296 s each on 16 vCPUs (Intel Xeon).", "levels of the glass in our DFT code, once with HSE06 and twice with dielectric-dependent PBE0, 6 runs (98 atoms): 346 to 467 s each on 16 vCPUs (Intel Xeon).", "melt and quench of the insulator on the channel with PET-MAD, 10 runs (274 atoms): 552 to 1,794 s each on 16 vCPUs (AMD EPYC, Intel Xeon).", "r²SCAN relaxation of the stack in our DFT code, 10 runs (370 atoms): 168 to 828 s each on 16 vCPUs (Intel Xeon)."]}